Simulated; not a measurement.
{"formula": "Ca2Sc2CBi2", "space_group": "I4/mmm", "property": "optical response and colour of a metal", "method": {"name": "r²SCAN", "program": "dft", "known_error": "In our tests on 21 metals, its reflectance near 633 nm missed the measured one by 4 percentage points in the median, but by 19 to 28 in copper, TiN and AuAl₂, and in an earlier test by 38 in VN."}, "notes": ["The spectrum is that of independent particles, without local fields or spin–orbit coupling. The free electrons' damping isn't calculated, but taken as 0.1 eV. The transitions between bands are smeared by 0.1 eV, and their lifetimes, which would smooth peaks and dips, are left out.", "A reflectance is a flat surface's at normal incidence, and the colour is that of its mirror reflection in daylight. They and ε are means over polarisations. The film is free-standing and has that mean ε, and the sunlight is AM1.5G. The sphere is far smaller than the wavelength, and a value for a range is a mean over photon energy. The dip is the lowest clear local minimum from 390 to 750 nm, and its place is only rough."], "caution": "Some of these results are doubtful; see the notes after them.", "structure": {"cell": {"a": 4.595, "c": 16.149}, "sites": [["Ca", "4e", 0, 0, 0.1596], ["Sc", "4c", 0, 0.5, 0], ["C", "2a", 0, 0, 0], ["Bi", "4e", 0, 0, 0.3653]], "relaxed_in": "r²SCAN", "starting_structure": "a calculated one from the Alexandria database"}, "values": {"unscreened_plasma_energy_of_free_electrons_eV": null, "polarisation_of_plasmon_and_onset": "none, as they are those of the mean ε", "lowest_plasmon_eV": null, "interband_onset_eV": null, "reflectance_percent": {"450 nm": 39, "550 nm": 42, "633 nm": 37, "650 nm": 37}, "permittivity_at_633_nm": {"ε1": 12, "ε2": 8.7}, "dip_in_reflectance": {"wavelength_nm": 430, "reflectance_percent": 37}, "interband_ε2": {"0.5 eV": 15, "0.75 eV": 11, "1 eV": 9.4, "1.25 eV": 8.4, "1.5 eV": 8.0, "2 eV": 8.9, "3 eV": 12, "5 eV": 8.2}, "colour_CIELAB": {"L*": 71, "a*": -7, "b*": 0, "C*": 7}, "sunlight_absorbed_by_an_opaque_piece_percent": 61, "daylight_through_a_10_nm_film_percent": 32, "width_of_hyperbolic_range_eV": 0.0, "absorption_of_a_small_sphere_in_water_um2_per_um3": {"400 to 700 nm": 11, "700 to 1350 nm": 4.1}, "mean_interband_ε2_from_800_to_2500_nm": 9.9}, "ground_state": {"method": "r²SCAN", "program": "dft", "energy_above_hull_meV_per_atom": 0, "magnetic_order": "none"}, "notes_on_the_results": {"notes": ["In this method it is a semimetal, whose few free carriers depend on how the Fermi level is smeared. Their plasma energy comes out about 0.8 eV (0.9 across c and 0.6 along c), which is too rough to count as a value, and the plasmon gets none either.", "Up to 8 eV, the mean ε₂ of the transitions between bands has local peaks of 16 at 2.5 eV and 14 at 3.4 eV. It is already over 1 at 0.3 eV, the lowest energy that is looked at, so no onset is given.", "At 633 nm, depending on the polarisation, it reflects 38% across c and 36% along c, a contrast of 2 points.", "Between 0.5 and 5 eV, a small sphere of it in water absorbs with its most prominent peak at 2.74 eV, where its cross-section for each volume is 19 μm² per μm³ and ε is 1.5 + 9.6i for the polarisation that absorbs most. By 5 eV that cross-section has risen further, to 49. The sphere's plasmon needs ε₁ near −3.5 and a small ε₂.", "From 4.42 eV to 4.90 eV, ε₁ is negative for one polarisation and positive for another, and that is the widest of several such stretches. But to count as hyperbolic it has to be larger in size than ε₂ in both, and no such range is 0.05 eV wide. Within that stretch it comes nearest at 4.78 eV, where ε is 1.3 + 7.7i across c and −1.2 + 6.4i along c.", "The remaining notes are on the crystal's structure and ground state.", "Spin–orbit coupling takes the ground state's density of states at the Fermi level from 0.03 to 0.05 per eV per atom."]}, "run_times": {"this_property": ["r²SCAN single point with independent-particle optics (7 atoms, 400 k-points, 68 empty bands): 13 min on 4 vCPUs (AMD EPYC)."]}}